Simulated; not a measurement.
{"formula": "Cs2TcF6", "space_group": "P-3m1", "property": "electronic permittivity and Born charges", "method": {"name": "HSE06 perturbation theory, with the ions held, on the structure from r²SCAN, in its magnetic order and averaged over that order's domains", "program": "dft", "known_error": "In our tests of HSE06 on 15 magnetic insulators, beside four in which it gave no value or didn't finish, the electronic permittivity was typically 6% from the measured one, and no crystal's mean error was much over 10%, except in two compounds of Eu, whose values were 20 and 51% too high, but no tested crystal had a moment on a 4d or 5d metal."}, "notes": ["The indices and the reflectance, at normal incidence, hold well below the gap and above the vibrations, and the polarisability is by Clausius and Mossotti's relation. A single permittivity is a mean over directions, and the single index and the reflectance follow from the mean electronic permittivity. The principal indices are listed lowest first, and the birefringence is their spread.", "Tensors have x along a and y in the plane of a and b, and a Born tensor is that of the atom at its site's listed position, with a row for each direction of the field.", "The structure's stability wasn't tested in HSE06.", "The remaining notes are on the crystal's structure and ground state.", "r²SCAN can choose the wrong magnetic order, or give one to a crystal that really has none."], "caution": "The crystal's structure or ground state is in some doubt; see the notes after the results.", "structure": {"cell": {"a": 6.264, "c": 4.984}, "sites": [["Cs", "2d", "1/3", "2/3", 0.2972], ["Tc", "1a", 0, 0, 0], ["F", "6i", 0.1496, 0.8504, 0.7842]], "relaxed_in": "r²SCAN", "starting_structure": "a measured one from the Crystallography Open Database"}, "values": {"electronic_permittivity": 2.33, "refractive_index": 1.53, "principal_refractive_indices": [1.506, 1.535, 1.535], "birefringence": 0.03, "reflectance_below_the_gap": 0.043, "electronic_polarisability_Å3_per_formula_unit": 12.4, "electronic_permittivity_tensor": [[2.36, 0, 0], [0, 2.36, 0], [0, 0, 2.27]], "born_charges_e": [{"site": "Cs", "mean": 1.39, "tensor": [[1.42, 0, 0], [0, 1.42, 0], [0, 0, 1.32]]}, {"site": "Tc", "mean": 3.89, "tensor": [[4.03, 0, 0], [0, 4.03, 0], [0, 0, 3.61]]}, {"site": "F", "mean": -1.11, "tensor": [[-1.34, 0.33, 0.51], [0.33, -0.96, -0.29], [0.51, -0.29, -1.04]]}]}, "ground_state": {"method": "r²SCAN", "program": "dft", "energy_above_hull_meV_per_atom": 0, "magnetic_order": "antiferromagnetic"}, "notes_on_the_results": {"notes": ["The remaining notes are on the crystal's structure and ground state.", "An estimate puts this formula's other structure higher. It rests on a stored DFT result in the DFT code's r²SCAN.", "Without a U, the gap in r²SCAN of a compound with moments on an open d shell can be several times too narrow."]}, "run_times": {"this_property": ["HSE06 single point (18 atoms, 18 k-points, spin-polarised): 25 s on 16 vCPUs (AMD EPYC).", "HSE06 DFPT permittivity and Born charges with their ground state (18 atoms, 18 k-points, further k-points of its own for the field's response, spin-polarised): 2.6 min on 32 vCPUs (AMD EPYC).", "Together these used 89 vCPU-minutes."]}}